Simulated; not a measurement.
{"formula": "Ti3Ga", "space_group": "P6_3/mmc", "property": "a calculation that gave no result", "of": {"calculation": "a core-hole calculation", "settings": {"element": "Ga", "functional": "hse06"}}, "method": {"name": "a core-hole calculation in HSE06, for the crystal as relaxed in r²SCAN", "program": "dft"}, "structure": {"cell": {"a": 5.683, "c": 4.62}, "sites": [["Ti", "6h", 0.8293, 0.6586, 0.25], ["Ga", "2c", "1/3", "2/3", 0.25]], "relaxed_in": "r²SCAN", "starting_structure": "a measured one from the Crystallography Open Database"}, "ground_state": {"method": "r²SCAN", "program": "dft", "energy_above_hull_meV_per_atom": 0, "magnetic_order": "none"}, "notes_on_the_results": {"notes": ["The DFT code gave no binding energy, since with the hole the supercell's moments or occupations changed by more than it allows for a hole."]}, "run_times": {"this_calculation": ["HSE06 single point (8 atoms, 384 k-points): 43 s on 16 vCPUs (AMD EPYC).", "HSE06 ΔSCF core-level binding energy from a ground state and a spin-polarised core-hole run, with its final state rejected (48 atoms, 4×4×4 k-mesh): 2.5 h on 32 vCPUs (Intel Xeon).", "Together these used 80 vCPU-hours."]}}